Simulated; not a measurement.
{"formula": "SrAg4Sn2", "space_group": "P4_2/mnm", "property": "Mössbauer parameters", "of": {"nucleus": "119Sn"}, "method": {"name": "r²SCAN", "program": "dft", "known_error": "In our tests its isomer shifts missed 27 measured ones by 0.12 mm/s on average, and its splittings were typically a quarter off, and too large for tin(II)."}, "notes": ["The parameters are for atoms at rest. Velocities are for the γ ray of 23.87 keV. The splitting has the sign of eQVzz, for the excited level's tabulated quadrupole moment Q of −132 mb (Stone, IAEA, INDC(NDS)-0833, 2021).", "The isomer shift is against CaSnO₃ or SnO₂, from the density at the nucleus by a straight line that is fitted to the measured shifts of 27 sites. How well it ranks similar crystals hasn't been tested.", "Spin–orbit coupling is left out, which can move the gradients at and beside Sn. In our tests it moved some heavy elements' by next to nothing, and Bi's in Bi₂Se₃ by over half."], "structure": {"cell": {"a": 8.389, "c": 4.532}, "sites": [["Sr", "2a", 0, 0, 0], ["Ag", "8i", 0.1482, 0.5921, 0], ["Sn", "4f", 0.2838, 0.2838, 0]], "relaxed_in": "r²SCAN", "starting_structure": "a calculated one from the Alexandria database"}, "values": {"sites": {"Sn": {"isomer_shift_mm_per_s": 1.98, "quadrupole_splitting_mm_per_s": 0.83, "Vzz_1e21_V_per_m2": -9.21, "asymmetry": 0.75, "Vzz_axis": "at right angles to c"}}}, "ground_state": {"method": "r²SCAN", "program": "dft", "energy_above_hull_meV_per_atom": 71, "magnetic_order": "none"}, "notes_on_the_results": {"notes": ["By Löwdin's projections, Sn's valence shell holds 1.50 s and 3.30 p electrons, of which the p orbital along the axis of Vzz holds 1.16 electrons, and the two across it 1.07 each on average. These counts move charge from anions to cations, so they compare only between sites with like neighbours, and to about 0.03 electron. In our tests an imbalance of under 0.2 electron followed the gradient poorly. In a few test crystals an s electron was worth about +3.6 mm/s of shift, and a p electron −0.4."]}, "run_times": {"this_property": ["r²SCAN single point with electric field gradients (14 atoms, 576 k-points): 28 s on 16 vCPUs (Intel Xeon).", "r²SCAN single point with electric field gradients (14 atoms, 300 k-points): 70 s on 4 vCPUs (Intel Xeon).", "r²SCAN single point (14 atoms, 300 k-points): 68 s on 4 vCPUs (Intel Xeon).", "Together these used 17 vCPU-minutes."]}}